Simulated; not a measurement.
{"formula": "C2H4K2N2O5", "space_group": "P2_1/c", "property": "point defect", "of": {"defect": "Cl on O's site", "site": ["O", "4e", 0.4444, 0.6596, 0.0305]}, "method": {"name": "r²SCAN+rVV10 supercell at one k-point, searched from several starting structures in PBEsol, corrected for its size, and set against HSE06's band edges", "program": "VASP 6.6.1, with our DFT code for the band edges and the permittivity, and pydefect 0.10.1 for the correction"}, "notes": ["Only the nearest neighbours are listed, so longer bonds may be left out.", "The remaining notes are on the crystal's structure and ground state.", "The gap in r²SCAN+rVV10 is typically 20 to 30% too narrow, by our tests."], "caution": "Some of these results are doubtful; see the notes after them.", "structure": {"cell": {"a": 7.73, "b": 13.367, "c": 7.045, "beta": 109.96}, "sites": [["K", "4e", 0.1192, 0.0286, 0.3225], ["K", "4e", 0.1868, 0.7376, 0.22], ["C", "4e", 0.1841, 0.1896, 0.7397], ["C", "4e", 0.3493, 0.1236, 0.8556], ["O", "4e", 0.0381, 0.1482, 0.6319], ["O", "4e", 0.1916, 0.595, 0.5137], ["O", "4e", 0.2086, 0.2176, 0.2639], ["O", "4e", 0.2665, 0.5366, 0.2054], ["O", "4e", 0.4444, 0.6596, 0.0305], ["N", "4e", 0.2594, 0.5067, 0.5222], ["N", "4e", 0.2959, 0.0199, 0.8635], ["H", "4e", 0.4089, 0.1508, 1.0101], ["H", "4e", 0.4176, 0.6055, 0.1094], ["H", "4e", 0.4524, 0.1261, 0.7814], ["H", "4e", 0.4279, 0.1806, 0.3941]], "relaxed_in": "r²SCAN+rVV10", "starting_structure": "a measured one from the Crystallography Open Database"}, "values": {"stable_charges": null, "transition_levels": null, "formation_energy_with_fermi_level_at_valence_band_top_eV": null, "formation_energy_with_fermi_level_in_mid_gap_eV": null}, "ground_state": {"method": "r²SCAN+rVV10", "program": "our DFT code", "energy_above_hull_meV_per_atom": 331, "magnetic_order": "none"}, "notes_on_the_results": {"notes": ["Charges from +1 to −1 were calculated, in a supercell of 120 atoms whose images lie 8.5 Å apart. There, at one mean-value k-point, away from Γ, VASP relaxed 14 defect structures with PBEsol, and then, with r²SCAN+rVV10, the best at each charge that the defect held. A relaxation stops, often at its first step in the second functional, once it is predicted to gain under 4 meV more in the first or 8 meV in the second, and that gain is counted. One that runs out of steps may have up to 50 meV left. The size correction (after Kumagai and Oba) uses a static permittivity of 4.5 to 5.5 by axis. Of two sites it is on the one that is lowest at a charge of +1, by 0.61 eV in PBEsol. Its other charges were started only there, and on another site its levels may differ. Of the five sites that O has, only three were calculated.", "The band edges are HSE06's, by our DFT code, 4.5 eV apart. Aligned by the mean electrostatic potential, HSE06's valence-band top lies 0.56 eV below r²SCAN+rVV10's, and its conduction-band bottom 0.50 eV above r²SCAN+rVV10's, whose gap is 3.44 eV with the supercell's settings. Unless it is said below, a deep level stays put while those edges move, so its depth changes by that edge's shift.", "The defect's levels aren't settled, since at a charge of −1 a run didn't finish or didn't settle.", "The study goes on without counting those runs of the defect, so none of the numbers below is settled. As the Fermi level rises through the gap, the defect's charge goes from +1 to −1. (+1/−1) isn't settled: at a charge of 0, not every starting structure settled in the search for a distortion that traps its hole. Whatever that state's energy, the charges +1 and −1 cross 1.60 eV above the valence-band top and 2.90 eV below the conduction-band bottom, so the acceptor level is at least that deep. The charge of +1 may not be stable at all, since the state at a charge of 0 may lie lower.", "At a charge of +1, it has 2 H at 1.87 Å, where O had 2 H at 0.98 Å, and lies 0.4 Å off the site, and 2 H atoms have moved 0.9 Å away from the defect's site. At a charge of −1, it has 3 H at 2.21 to 2.28 Å, where O had 2 H at 0.98 Å (of which 1 H is now 3.63 Å away), and lies 1.3 Å off the site, and one O atom has moved 1.8 Å towards the defect's site.", "Formation energy, not settled: 0.72 eV with the Fermi level in mid-gap (−0.22 eV at the valence-band top and −1.53 eV at the conduction-band bottom), with chemical potentials, counted from the elements at 0 K, of −2.30 eV for Cl and −2.31 eV for O, in equilibrium with solid K₂CO₃ from the Materials Project, solid KHCO₃ from the Materials Project, solid NH₄CH₂O₂N from the Materials Project, solid K₂C₃O₃N₃H and solid KCl from the Materials Project. By these energies the crystal can't form from H₂, N₂ and O₂ at 1000 K and 1 bar (−0.71 eV for H, −1.03 eV for N and −1.10 eV for O), so, of the growths that its competing phases allow, the one that needs the least of those gases is taken, whether or not it is the best. Where the energy is below zero, the defect would form until it had moved the Fermi level. These energies put the crystal 329 meV per atom above its competing phases of other formulas, so it is taken as level with them, which narrows the chemical potentials' range or fixes them.", "At a charge of −1 at least one starting structure didn't settle, or rearranged the whole cell, and is left out. It didn't settle on every site, so a lower one may have been missed. Not every starting structure settled in the search for a distortion that traps a hole at a charge of −1, so a lower state at a charge of 0 may have been missed.", "These further numbers aren't settled. A state at a charge of 0 isn't counted, since a carrier might trap itself more deeply. If it is counted, then by r²SCAN+rVV10's own states, at +1, 0 and −1, the metastable (0/−1) lies 0.64 eV above the valence-band top. At a charge of 0 the search for a trapped hole found one that is bound by 2.41 eV, but without the hole that structure relaxes in PBEsol to 0.11 eV below the counted one at −1. The distortion that traps the hole costs 1.17 eV, so that its light would peak at 0.92 eV."], "on_the_method": {"known_error": "Twenty donors' levels were 0.15 eV from measured ones on average, but the seven deeper than 0.1 eV were 0.4 off and the worst 1.4; formation energies were 0.5 eV off for Schottky and Frenkel pairs, nearly all in halides, and a like calculation of neutral oxygen vacancies was 0.8 eV off."}}, "run_times": {"this_property": ["Our DFT code, r²SCAN single point, 2 runs (60 atoms): 10 s (20 k-points) and 21 s (60 k-points) on 16 vCPUs (AMD EPYC).", "Our DFT code, r²SCAN single point with band energies, 3 runs (60 atoms): from 14 s (32 k-points, bands at 4 k-points) to 28 s (20 k-points, bands at 81 k-points) on 16 vCPUs (AMD EPYC), summing to 67 s.", "Our DFT code, HSE06 single point with band energies (60 atoms, 10 k-points, bands at 2 k-points): 2.9 min on 32 vCPUs (AMD EPYC).", "Our DFT code, r²SCAN DFPT Γ-point phonons, permittivity and Born charges with their ground state (60 atoms, 20 k-points, further k-points of its own for the field's response): 3.7 min on 16 vCPUs (AMD EPYC).", "pydefect, finite-size charge corrections, 31 runs: 2 to 4 s each on 4 vCPUs, summing to 77 s.", "Its runs, timed or not, include those on the perfect crystal, and any on an element, but not those behind its hull of competing phases."]}}